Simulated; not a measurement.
{"formula": "VSbSe4", "space_group": "C2/m", "property": "relaxed structure and formation energy", "method": {"name": "r²SCAN+rVV10", "program": "dft", "known_error": "On layered crystals in our tests, it missed measured formation enthalpies by 0.08 eV per atom and volumes by 1.9% on average. Its competing phases and elements may have used any of our builds. Put on one zero, their energies agreed within 0.13 meV per atom in nine of ten, but about one magnetic run in fifty ended in another state."}, "notes": ["A learned potential took the relaxation's first steps, and DFT finished it. No distortion of lower symmetry was looked for, except any that an order of spins or orbitals brings, so the crystal may be unstable against one.", "The values with spin–orbit coupling rest on a further run, with no atom moved and the spins started along c. All the others leave it out.", "The hull is built from a list of measured and predicted phases of these elements, in the same method. Most of those were relaxed by a learned potential and then loosely by DFT, which in a few left the potential's cell as it was.", "In our tests the cohesive energies of 22 transition metals missed by 0.4 eV per atom on average, and a compound carries its elements' errors in proportion.", "A label such as Se1 counts that element's sites, in the structure's order.", "The formation energy is relative to bcc V, rhombohedral Sb and trigonal Se.", "Our list of phases has no other structure of this formula, so none was compared.", "Its gap is called direct or indirect in the zone of the magnetic cell, which is twice as large as the crystal's primitive cell and folds its bands.", "Its two gaps alone don't show whether spin–orbit coupling has inverted the bands.", "r²SCAN+rVV10 can choose the wrong magnetic order, or give one to a crystal that really has none."], "caution": "Some of these results are doubtful; see the notes after them.", "structure": {"cell": {"a": 12.345, "b": 3.654, "c": 6.561, "beta": 98.95}, "sites": [["V", "2a", 0, 0, 0], ["Sb", "2d", 0, 0.5, 0.5], ["Se", "4i", 0.1262, 0, 0.3465], ["Se", "4i", 0.3808, 0, 0.1223]], "relaxed_in": "r²SCAN+rVV10", "before_relaxation": {"source": "a calculated one from the Alexandria database", "space_group": "C2/m", "cell": {"a": 13.605, "b": 3.622, "c": 6.712, "beta": 97.9}, "sites": [["V", "2a", 0, 0, 0], ["Sb", "2d", 0, 0.5, 0.5], ["Se", "4i", 0.115, 0, 0.3247], ["Se", "4i", 0.3907, 0, 0.1227]]}}, "values": {"formation_energy_eV_per_atom": -0.536, "energy_above_hull_meV_per_atom": 14, "cohesive_energy_eV_per_atom": 3.63, "band_gap_eV": 0.26, "gap_is_direct": false, "least_direct_gap_eV": 0.31, "density_g_per_cm3": 5.55, "volume_Å3_per_atom": 24.36, "magnetic_order": "antiferromagnetic", "kind_of_order_is_decided_in_this_method": true, "net_moment_μB_per_formula_unit": 0.0, "formation_energy_with_spin_orbit_eV_per_atom": -0.533, "band_gap_with_spin_orbit_eV": 0.15, "dimensions_of_bonding": 2, "is_polar": false, "nearest_neighbours_Å": {"V–Se": 2.55, "Sb–Se": 2.68}, "neighbours": {"V": "6 Se at 2.55 Å [VSe₆ octahedron]", "Sb": "6 Se (2 at 2.68 and 4 at 2.70 Å) [SbSe₆ octahedron, angles 85 to 95°]", "Se1": "1 V at 2.55 Å and 2 Sb at 2.70 Å", "Se2": "2 V at 2.55 Å and 1 Sb at 2.68 Å"}, "shortest_distances_of_other_pairs_Å": {"V–V": 3.65, "Sb–Sb": 3.65, "V–Sb": 3.75}, "lowest_mixture_of_other_formulas": [{"formula": "VSbSe3", "space_group": "Pnma", "share_of_atoms": 0.595, "formation_energy_eV_per_atom": -0.659, "structure_is_by_analogy": true}, {"formula": "V2Se9", "space_group": "C2/c", "share_of_atoms": 0.262, "formation_energy_eV_per_atom": -0.471, "structure_is_from": "the Materials Project"}, {"formula": "SbSe2", "space_group": "C2/m", "share_of_atoms": 0.143, "formation_energy_eV_per_atom": -0.242, "structure_is_by_analogy": true}], "energy_above_that_mixture_meV_per_atom": 14}, "notes_on_the_results": {"notes": ["Through its 6 Se, V shares edges with 2 V and 4 Sb. Through its 6 Se, Sb shares edges with 4 V and 2 Sb.", "The strongest bonds, judged by their lengths, form layers, and the shortest contact between those is Se–Se at 3.67 Å.", "Calculated moments can open a gap as narrow as this crystal's in one that is really a metal, as r²SCAN's do in TaSe₂, though a real gap may also be wider."]}, "run_times": {"relaxation_and_ground_state": ["The learned potential PET-OMat, first guess at the structure, which DFT may not use (6 atoms): 8 s on 4 vCPUs (Intel Xeon).", "r²SCAN+rVV10 single point (6 atoms, 60 k-points, spin-polarised): 16 s on 4 vCPUs (AMD EPYC).", "r²SCAN+rVV10 relaxation, 5 runs (spin-polarised): from 20 s (6 atoms, 270 k-points, 6 steps) to 29 s (6 atoms, 640 k-points, 6 steps) on 16 vCPUs (AMD EPYC), summing to 2.0 min.", "r²SCAN+rVV10 single point (6 atoms, 324 k-points, light settings): 11 s on 4 vCPUs (AMD EPYC).", "r²SCAN+rVV10 single point, 14 runs (spin-polarised, light settings): from 7 s (6 atoms, 288 k-points) to 34 s (24 atoms, 96 k-points) on 16 vCPUs (AMD EPYC), summing to 3.0 min.", "r²SCAN+rVV10 single point with band energies, 3 runs (12 atoms, spin-polarised): from 9 s (48 k-points, bands at 13 k-points) to 39 s (150 k-points, bands at 245 k-points) on 16 vCPUs (AMD EPYC), summing to 71 s.", "r²SCAN+rVV10+SOC single point with band energies, 2 runs (12 atoms, 48 k-points): 36 s (bands at 13 k-points) and 39 s (with a search for the band edges over many further k-points) on 16 vCPUs (AMD EPYC).", "Together these used 2.0 vCPU-hours."]}}